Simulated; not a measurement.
{"formula": "TiV2Au", "space_group": "P4_2/mmc", "property": "a calculation that gave no result", "of": {"calculation": "the spins' linear response", "settings": {"transition": "Néel", "functional": "r2SCAN"}}, "method": {"name": "the spins' linear response, for the crystal as relaxed in r²SCAN", "program": "dft"}, "notes": ["The remaining notes are on the crystal's structure and ground state.", "r²SCAN can give a metal moments that are too large, or that the real one lacks, and can choose the wrong order."], "structure": {"cell": {"a": 4.948, "c": 4.99}, "sites": [["Ti", "2e", 0, 0, 0.25], ["V", "4k", 0.249, 0.5, 0.5], ["Au", "2c", 0, 0.5, 0]], "relaxed_in": "r²SCAN", "starting_structure": "a calculated one from the Open Quantum Materials Database"}, "ground_state": {"method": "r²SCAN", "program": "dft", "energy_above_hull_meV_per_atom": 14, "magnetic_order": "antiferromagnetic"}, "notes_on_the_results": {"notes": ["The calculation in r²SCAN gave no ordering temperature. The response couldn't be completed, as happens where a moment dies on the finer mesh or the state is unstable, so there are no values."]}, "run_times": {"this_calculation": ["r²SCAN single point (8 atoms, 128 k-points, spin-polarised, light settings): 14 s on 4 vCPUs (Intel Xeon).", "r²SCAN single point with exchange couplings, stopped by an error (8 atoms, 686 k-points, spin-polarised): 12 min on 16 vCPUs (Intel Xeon).", "Together these used 3.2 vCPU-hours."]}}